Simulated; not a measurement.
{"formula": "Ag", "space_group": "P6_3/mmc", "property": "electron–phonon coupling and superconductivity", "method": {"name": "Harmonic phonons and their coupling to the electrons by linear response in r²SCAN, without spin–orbit coupling, and then the isotropic Eliashberg equations, with an assumed μ* of 0.13, the conventional value (arXiv:cond-mat/9604124), which we take at the phonons' root mean square energy", "program": "dft", "known_error": "In our tests on 39 superconductors it gave 0.3 to 5.5 times the measured transition temperature, and typically 1.3 times, on 20 its λ was typically 1.5 times the value inferred from experiment, and a few metals that hardly superconduct, or don't, got transitions of up to 12 K."}, "notes": ["The mesh of phonons stands for a supercell 12 Å wide. The electrons' smearing of 0.4 eV, with which the phonons were calculated, can hide a weak charge-density wave. For the sums over the Fermi surface, the phonons and their coupling were interpolated onto a much denser mesh.", "A transition temperature of zero means that none was found down to 0.1 K."], "values": {"electron_phonon_coupling_lambda": 0.15, "three_lowest_branches_share_of_lambda_percent": 25, "most_strongly_coupled_share_of_the_zone_that_gives_half_of_lambda_percent": 43, "superconducting_temperature_K": 0.0, "superconducting_temperature_at_other_mu_star_K": {"0.10": 0, "0.16": 0}, "superconducting_temperature_anisotropic_K": 0.0, "sommerfeld_coefficient_with_phonon_enhancement_mJ_per_K2_per_mol_of_formula_units": 0.72, "states_of_both_spins_at_fermi_level_per_eV_per_atom": 0.27, "plasma_energy_eV": 9.2, "root_mean_square_fermi_speed_1e6_m_per_s": 1.45, "coupling_weighted_logarithmic_mean_phonon_energy_meV": 12, "coupling_weighted_root_mean_square_phonon_energy_meV": 13, "lambda_times_mean_square_phonon_energy_meV2": 26, "phonon_energy_below_which_half_of_lambda_lies_meV": 13, "highest_phonon_energy_meV": 20}, "measured": ["Measured on Ag (fcc, Fm-3m): Sommerfeld coefficient 0.64 mJ/(K²·mol of atoms).", "Measured on Ag (fcc, Fm-3m): Sommerfeld coefficient 0.65 mJ/(K²·mol of atoms).", "Measured on Ag (Fm-3m): Sommerfeld coefficient 0.628 mJ/(K²·mol of atoms) (approximate).", "Measured on Ag (Fm-3m): electron–phonon coupling constant 0.1 (point-contact (transport-like) lambda, free-electron model, point-contact spectroscopy).", "Measured on Ag (Fm-3m): electron–phonon coupling constant 0.1 (empirical, from tunnelling, Tc and specific heat).", "Measured on Ag (Fm-3m): plasma energy 9.02 eV (Drude fit to optical data).", "Measured on Ag (Fm-3m): plasma energy 9.2 eV (Drude fit with constant interband permittivity)."], "structure": {"cell": {"a": 2.9, "c": 9.504}, "sites": [["Ag", "2a", 0, 0, 0], ["Ag", "2c", "1/3", "2/3", 0.25]], "relaxed_in": "r²SCAN", "starting_structure": "a calculated one from the Materials Project"}, "ground_state": {"method": "r²SCAN", "program": "dft", "energy_above_hull_meV_per_atom": 0, "magnetic_order": "none"}, "notes_on_the_results": {"notes": ["With an eighth of the points on the mesh for the Fermi surface, λ comes out within 1%. The full mesh's density of states is within 3% of the converged one. The phonons' own mesh wasn't refined."]}, "run_times": {"this_property": ["r²SCAN single point (4 atoms, 192 k-points): 5 s on 4 vCPUs (AMD EPYC).", "r²SCAN relaxation (4 atoms, 676 k-points, 6 steps): 11 s on 4 vCPUs (AMD EPYC).", "r²SCAN relaxation (4 atoms, 3,703 k-points, 6 steps): 9 s on 16 vCPUs (AMD EPYC).", "r²SCAN DFPT electron–phonon coupling with its ground state, Boltzmann resistivity and Eliashberg equations (4 atoms, 864 k-points, 32-point q-mesh, 10,976-point fine k- and q-mesh): 23 min on 60 vCPUs (Intel Xeon).", "Together these used 23 vCPU-hours."]}}